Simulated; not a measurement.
{"formula": "Ba(BF4)(PF6)", "space_group": "P-62m", "property": "vacancy", "of": {"defect": "F vacancy", "site": ["F", "3f", 0.4098, 0, 0], "charge": 0}, "method": {"name": "r²SCAN supercell, relaxed in a fixed cell", "program": "dft", "known_error": "In 25 pure metals the vacancy's energy was 0.3 eV from the measured one on average and up to 1.1 eV off, and five vacancies other than O's in compounds with a gap were 0.2 to 1.1 eV too low; no alloy or metallic compound was checked, and of magnetic compounds only two oxides, whose O vacancies were 0.3 and 0.9 eV too high."}, "notes": ["It is in a supercell of 78 atoms that repeats every 10.4 Å.", "In the compound the chemical potential of F is at most its element's, and wherever it is lower, the vacancy costs less by as much.", "Only the neutral defect was calculated, though in a crystal with a gap a charged one may cost less.", "An element's sites are numbered in the order in which the structure lists them.", "The remaining notes are on the crystal's structure and ground state.", "The gap of a halide in r²SCAN is typically 25 to 35% too narrow, by our tests."], "structure": {"cell": {"a": 10.407, "c": 6.171}, "sites": [["Ba", "1a", 0, 0, 0], ["Ba", "2d", "1/3", "2/3", 0.5], ["B", "3g", 0.2486, 0, 0.5], ["P", "3f", 0.5623, 0, 0], ["F", "3f", 0.4098, 0, 0], ["F", "3f", 0.7174, 0, 0], ["F", "6i", 0.1717, 0, 0.3148], ["F", "6k", 0.1264, 0.39, 0.5], ["F", "12l", 0.1276, 0.6276, 0.1861]], "relaxed_in": "r²SCAN", "starting_structure": "a calculated one from the Materials Project"}, "values": {"formation_energy_with_its_atom_put_in_its_element_eV": 5.21, "the_same_with_no_atom_moved_eV": 5.32, "element_as": "F₂ molecules", "change_of_net_moment_muB": 1.0}, "ground_state": {"method": "r²SCAN", "program": "dft", "energy_above_hull_meV_per_atom": 0, "magnetic_order": "none"}, "notes_on_the_results": {"notes": ["Of the sites that DFT relaxed, the cheapest is F1.", "Relaxing moves the nearest atom, P, by 0.04 Å inwards.", "The crystal's gap in r²SCAN is 8.59 eV, and the vacancy leaves 1.0 electrons in it, about 3.9 eV above the valence band, and 1.0 empty states in it, about 6.8 eV above the valence band.", "A learned potential (PET-OMat) finds the crystal itself ready to distort, which may be its own error, so DFT started from the undistorted crystal. Other minima weren't looked for, and one may be lower. Also relaxed: F2, 0.08 eV higher (its largest move is Ba's 0.22 Å and its highest filled level lies about 4.0 eV above the valence band); F5, 0.15 eV higher (its largest move is F's 0.42 Å and its highest filled level lies about 4.1 eV above the valence band); F4, 1.32 eV higher (its largest move is F's 0.45 Å, its shortest new contact is F–F at 3.29 Å and its highest filled level lies about 5.0 eV above the valence band); F3, 1.37 eV higher."]}, "run_times": {"this_property": ["The learned potential PET-OMat, relaxations of a supercell with a vacancy (77 atoms, 5 defect positions): 3.1 min on 16 vCPUs (AMD EPYC).", "r²SCAN relaxation in a fixed cell, 11 runs (2×2×2 k-mesh): from 18 s (78 atoms, 6 steps) to 1.8 min (77 atoms, spin-polarised, 6 steps) on 16 vCPUs, summing to 12 min.", "r²SCAN single point, 14 runs (77 atoms, spin-polarised): from 21 s (2×2×2 k-mesh) to 2.4 min (3×3×3 k-mesh) on 16 vCPUs, summing to 12 min.", "r²SCAN single point, 2 runs (39 atoms): 25 s (16 k-points) and 60 s (54 k-points) on 4 vCPUs (Intel Xeon).", "Together these used 7.2 vCPU-hours.", "Its runs, timed or not, include those on the perfect crystal, but not any shared ones behind its element's energy."]}}